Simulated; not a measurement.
{"formula": "NbPt3", "space_group": "Pmmn", "property": "vacancy", "of": {"defect": "Pt vacancy", "site": ["Pt", "2b", 0.25, 0.75, 0.1592], "charge": 0}, "method": {"name": "r²SCAN supercell, relaxed in a fixed cell", "program": "dft", "known_error": "In 25 pure metals the vacancy's energy was 0.3 eV from the measured one on average and up to 1.1 eV off; no alloy or metallic compound was checked, and of magnetic compounds only two oxides, whose O vacancies were 0.3 and 0.9 eV too high."}, "notes": ["It is in a supercell of 64 atoms that repeats every 10.7 Å.", "In the compound the chemical potential of Pt is at most its element's, and wherever it is lower, the vacancy costs less by as much.", "An element's sites are numbered in the order in which the structure lists them.", "The values leave out spin–orbit coupling."], "values": {"formation_energy_with_its_atom_put_in_its_element_eV": 1.41, "the_same_with_no_atom_moved_eV": 1.63, "element_as": "fcc Pt (space group Fm-3m)", "change_of_net_moment_muB": 0.0}, "structure": {"origin_choice": 2, "cell": {"a": 4.59, "b": 5.566, "c": 4.899}, "sites": [["Nb", "2a", 0.25, 0.25, 0.1582], ["Pt", "2b", 0.25, 0.75, 0.1592], ["Pt", "4e", 0.25, 0.5001, 0.665]], "relaxed_in": "r²SCAN", "starting_structure": "a calculated one from the Materials Project"}, "ground_state": {"method": "r²SCAN", "program": "dft", "energy_above_hull_meV_per_atom": 0, "magnetic_order": "none"}, "notes_on_the_results": {"notes": ["Of the sites that DFT relaxed, the cheapest is Pt1.", "Relaxing moves the nearest atoms: 4 Nb by 0.04 Å inwards on average; 8 Pt by 0.06 Å inwards on average.", "A learned potential (PET-OMat) gave DFT its first guesses, and found no other low minimum by pushing the atoms around this vacancy. Also relaxed: Pt2, 0.57 eV higher (its largest move is Pt's 0.09 Å). That comparison is only on the relaxation's coarser k-points."]}, "run_times": {"this_property": ["The learned potential PET-OMat, relaxations of a supercell with a vacancy (63 atoms, 2 defect positions): 36 s on 16 vCPUs (AMD EPYC).", "r²SCAN relaxation in a fixed cell, 3 runs (16 k-points): from 56 s (64 atoms, 4 steps) to 84 s (63 atoms, 5 steps) on 16 vCPUs (AMD EPYC), summing to 3.3 min.", "r²SCAN single point, 8 runs: from 15 s (8 atoms, 1,512 k-points) to 3.8 min (63 atoms, 189 k-points) on 16 vCPUs (AMD EPYC), summing to 13 min.", "r²SCAN single point (8 atoms, 128 k-points): 9 s on 4 vCPUs (AMD EPYC).", "Together these used 4.6 vCPU-hours.", "Its runs, timed or not, include those on the perfect crystal, but not any shared ones behind its element's energy."]}}